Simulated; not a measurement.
{"formula": "Sr4MnAs4", "space_group": "P4_2/nmc", "property": "plasma frequency and Fermi velocity", "method": {"name": "r²SCAN+rVV10", "program": "The DFT code and BoltzTraP2 26.3.1", "known_error": "In our tests on 28 metals, its plasma frequencies missed the measured ones by 13% in the median and were mostly too high, most of all in the magnets Fe and FeSn, at 1.7 and 2.6 times the measured."}, "notes": ["BoltzTraP2 interpolated the bands from 294 irreducible k-points. The sums over the Fermi surface are at 300 K, without spin–orbit coupling. The plasma frequency is Drude's, unscreened. All electrons are taken to have one mean free path λ, which isn't calculated. Correlations that make electrons heavier are left out.", "These are the figures of the magnetic order that is given, and can change much with that order.", "The remaining notes are on the crystal's structure and ground state.", "r²SCAN+rVV10 can give a metal moments that are too large, or that the real one lacks, and can choose the wrong order."], "caution": "Some of these results are doubtful; see the notes after them.", "values": {"plasma_frequency_eV": 1.25, "rms_fermi_velocity_1e5_m_per_s": 2.69, "resistivity_times_mean_free_path_1e-16_ohm_m2": 90.4, "lowest_plasma_frequency_eV": 0.8, "highest_plasma_frequency_eV": 1.42, "resistivity_times_mean_free_path_along_best_axis_1e-16_ohm_m2": 71.5, "resistivity_times_mean_free_path_along_worst_axis_1e-16_ohm_m2": 192, "spin_polarisation_of_current_percent": 100}, "structure": {"origin_choice": 2, "cell": {"a": 8.961, "c": 6.482}, "sites": [["Sr", "8g", 0.25, 0.0205, 0.5663], ["Mn", "2a", 0.75, 0.25, 0.75], ["As", "8g", 0.25, 0.5215, 0.0522]], "relaxed_in": "r²SCAN+rVV10", "starting_structure": "a calculated one from the Alexandria database"}, "ground_state": {"method": "r²SCAN+rVV10", "program": "dft", "energy_above_hull_meV_per_atom": 79, "magnetic_order": "ferromagnetic"}, "notes_on_the_results": {"notes": ["The plasma frequency is 1.42 eV in the ab plane and 0.80 along c, with a root mean square of 1.25.", "The resistivity times λ is 71.5 × 10⁻¹⁶ Ω m² in the ab plane and 192 along c, with a harmonic mean of 90.4.", "The mean plasma frequency is 1.25 eV for the majority spin and 0.00 eV for the minority spin, which add in squares. In these sums the two spins have 0.24 and 0.00 states per eV and atom. With one relaxation time, the current's spin polarisation is 100%, in favour of the majority spin.", "In this method it has few carriers, whose number rests on a slight overlap of the bands, so these figures are only rough."]}, "run_times": {"this_property": ["r²SCAN+rVV10 single point with band energies, 7 runs (18 atoms, 160 k-points, spin-polarised): from 30 s (bands at 26 k-points) to 2.0 min (bands at 320 k-points) on 16 vCPUs (AMD EPYC), summing to 9.3 min.", "BoltzTraP2, band interpolation and Boltzmann transport, 4 runs (18 atoms, 15 bands): from 3 s (26 irreducible k-points) to 4 s (294 irreducible k-points) on 4 vCPUs (AMD EPYC), summing to 13 s.", "Together these used 2.5 vCPU-hours."]}}